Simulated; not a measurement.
{"formula": "CuInSe2", "space_group": "I-42d", "property": "the elastic constants, and the bulk, shear and Young's moduli", "method": {"name": "small strains, starting from the crystal as relaxed in MS2", "program": "VASP 6.6.1", "run_in": "MS2", "as_run": ["VASP strained the relaxed crystal, in MS2."], "in_general": "The cell is strained slightly along each independent direction, its atoms are relaxed, and the elastic constants are read from the stresses, in the ground state's own method and magnetic order. The moduli are Hill's means for a dense polycrystal at 0 K. They say how a perfect crystal gives at first, and nothing of when it yields or breaks. Our DFT code, VASP or ABINIT gives the forces and stresses, and our own scripts fit the constants to them. Outside our DFT code they also relax the atoms, and they correct VASP's stress for its cutoff."}, "notes": ["VASP strained the relaxed crystal, in MS2."], "values": {"bulk_modulus_in_GPa": 60, "shear_modulus_in_GPa": 22, "Young's_modulus_in_GPa": 59}, "structure": {"cell": {"a": 5.788, "c": 11.64}, "sites": [["Cu", "4a", 0, 0, 0], ["In", "4b", 0, 0, 0.5], ["Se", "8d", 0.2179, 0.25, 0.125]], "relaxed_in": "MS2", "starting_structure": "a measured one from the Crystallography Open Database"}, "notes_on_the_results": {"notes": ["Elastic constants in GPa (atoms relaxed under strains of about 2%, x along a and y in the plane of a and b): C₁₁ = 77.7, C₁₂ = 51.5, C₁₃ = 51.8, C₃₃ = 78.6, C₄₄ = 31.5, C₆₆ = 31.1.", "A polycrystal, by Hill's mean: bulk modulus 60.5 GPa, shear modulus 22.1 GPa, Young's modulus 59.2 GPa, Poisson's ratio 0.34."]}, "run_times": {"this_calculation": ["The learned potential PET-OMat, finite-difference Hessian to precondition DFT's relaxation, 4 runs (8 atoms): 10 to 11 s each on 4 vCPUs (AMD EPYC), summing to 41 s.", "VASP, MS2 relaxation in a fixed cell for the elastic constants, 4 runs (8 atoms, 12×12×12 k-mesh): from 14 min (3 steps) to 41 min (4 steps) on 32 vCPUs, summing to 1.8 h.", "Together these used 57 vCPU-hours."]}}